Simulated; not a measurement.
{"material": "amorphous SiO₂/largely crystalline HfO₂ with an oxide layer of Pm, at 10.9×10¹⁴ cations/cm²", "family": "thinner and thicker dipole layers between amorphous silica and largely crystalline hafnia", "design": {"dopant": "Pm", "codopant": null, "share": 50, "cations": 12}, "added_cations_1e14_per_cm2": {"Pm": 10.88}, "method": "Learned potentials made this structure. NEP89 quenched the two films, and PET-MAD relaxed them, and then, with every mass set to 25 u, melted the middle of the stack at 5000 K, held it at 3200 K for 4.5 ps, cooled it to 1400 K in 9 ps and then to 100 K, and relaxed it. r²SCAN in our DFT code at 500 eV (PAW, Γ point, dipole correction) then relaxed it for up to 12 steps, towards 0.12 eV/Å. Atoms tagged 0 stayed where the potentials put them, and those tagged 2 moved as one body. The undoped stacks' and crystalline oxides' values were calculated beforehand in our DFT code, with the same PAW files. A threshold shift is the vacuum step of a blank, which is the same stack with a layer of HfO₂, less this stack's. The learned potential is poor for open 4f shells, so it melted La in place of Pm, and only the DFT relaxation tells the two apart. There Pm is trivalent, with its 4f electrons held in the core, so their levels are left out of the gap. The blank's layer has as many cations as this one. What HSE06 adds to the blank is taken from a blank with eight. No cell was tested for whether bonds still join the silica to the hafnia.", "check_against_measurements": "At this dose the method failed its check. With La, Al and Y, mean shifts from the blank were 0.37 V off, where predicting no shift gives 0.29, though the three came out in the measured order. From the stack with no layer, which wasn't the check's zero, they were 0.20 V off. The measured values were interpolated or scaled from other doses, and the other elements and quantities are unchecked at this one. No measured shift was compared for Pm.", "limits": "There is no silicon channel, gate metal or fixed charge, and the layer was put at the interface by hand. The potentials have no explicit long-range electrostatics. PET-MAD's energies favour large dipoles more than r²SCAN's do, so it probably exaggerates differences between layers. The slab's free faces can set its gap. The melt's height is fixed by an assumed volume for each oxide, which the added thickness mostly repeats.", "note": "This is one small glass. Its step scatters from glass to glass by 0.6 to 1.2 V, depending on the layer, so only the mean of many is a prediction. A state's shares are as our DFT code divides it among the atoms, and another division would give other shares.", "caution": "Some of these results are doubtful; see the notes after them.", "zero_of_the_shifts": "The blank only adds HfO₂ to HfO₂, which should shift nothing, yet its vacuum step lies 0.41 ± 0.05 V from that of the stack with no layer, for an unknown cause. So the zero of these shifts is unsure by about that much, and those from the blank were mostly more negative than the measured ones.", "threshold_shift_of_all_cells_V": {"mean": -0.833, "standard_error": 0.078, "cells": 128, "mean_from_the_stack_with_no_layer": -0.423}, "r2SCAN": {"vacuum_step_hafnia_less_silica_eV": 1.315, "slab_gap_eV": 2.772, "highest_filled_state_shares": {"O": 0.95, "Si": 0.0, "Hf": 0.05, "Pm": 0.0}, "lowest_empty_state_shares": {"O": 0.67, "Si": 0.21, "Hf": 0.0, "Pm": 0.12}, "threshold_shift_V": -3.444, "largest_force_left_eV_per_angstrom": 0.105, "dopants": {"Pm": {"effective_coordination_number": 5.33, "oxygen_bond_angstrom": 2.376, "share_of_its_oxygens_on_Si": 0.37, "share_of_its_oxygens_on_Hf": 0.6}}, "Si_O_Si_bridges": 41, "oxygens_on_one_Si": 14, "O_O_bonds": 0}, "structure_from_the_learned_potentials": {"cell_angstrom": [10.5, 10.5, 31.0], "elements": "O Si O O O O O O O O O O O Si Si Si O O Si Si O O O O Si Si O Si Si O Si O Si O O O O Si O Si Si O O O Si O O O O O Si O O O O O O O Si O Si O Si O O Si Si Si Si O O O O Hf O O O Hf O O O Hf O O Hf O O Hf Hf O O Hf O O O O Hf O O O O Hf Hf O Hf O Hf Hf O Hf O O O Hf O O Hf O O Hf O O O Hf Hf O Hf O O O O Hf Hf O O Hf O O O O O Hf O O Pm O O Pm O O O Pm Pm O Pm O O O Pm Pm O O O O Pm O O O O Pm Pm O Pm Pm", "tags": "100110001110111100110010000011100110110001111101011010011110000111001100121121222111221122211111122121222221211212221121221121112212211221112221111111111111111111111111111111", "positions_angstrom": [[1.095, 8.779, 11.602], [8.002, 7.991, 6.136], [7.133, 3.147, 7.507], [7.98, 6.493, 9.523], [3.472, 6.042, 11.227], [8.863, 3.274, 5.599], [6.727, 7.056, 5.75], [1.797, 2.548, 8.586], [0.453, 4.627, 12.886], [0.4, 4.657, 15.659], [6.154, 4.885, 10.33], [3.029, 1.208, 6.672], [2.171, 0.385, 12.264], [7.41, 4.318, 13.653], [0.645, 3.259, 12.033], [8.074, 7.356, 12.908], [7.755, 9.486, 5.474], [6.931, 1.698, 5.25], [1.288, 4.669, 14.311], [6.503, 3.439, 11.002], [6.109, 5.636, 7.882], [7.339, 0.576, 7.611], [10.375, 3.105, 10.556], [2.779, 5.827, 8.488], [5.842, 5.8, 6.295], [6.678, 1.872, 8.378], [9.803, 2.257, 8.055], [6.895, 0.259, 6.052], [4.435, 8.773, 9.533], [7.076, 7.924, 11.788], [9.295, 4.795, 15.944], [10.271, 7.116, 8.267], [10.006, 3.238, 6.736], [9.611, 7.099, 12.348], [6.988, 2.21, 9.936], [5.298, 10.439, 6.054], [8.11, 8.47, 14.083], [9.612, 0.915, 13.612], [10.113, 4.796, 7.182], [2.876, 5.554, 6.888], [8.895, 7.682, 8.926], [8.021, 0.981, 13.782], [9.815, 0.011, 12.198], [10.39, 0.238, 14.84], [0.042, 7.628, 11.153], [0.99, 6.504, 10.474], [8.03, 8.326, 7.721], [0.017, 2.191, 13.103], [1.516, 6.285, 6.303], [7.63, 3.616, 12.157], [0.807, 10.383, 11.549], [4.183, 9.732, 8.22], [5.943, 4.047, 14.177], [0.881, 2.665, 6.087], [4.234, 6.1, 6.164], [9.511, 8.502, 10.166], [9.219, 4.066, 17.378], [4.792, 9.827, 10.71], [2.575, 6.524, 9.99], [3.01, 3.944, 6.695], [10.464, 6.344, 6.844], [6.355, 4.455, 5.48], [4.367, 0.51, 7.258], [2.201, 3.086, 11.627], [0.753, 0.694, 10.057], [6.403, 6.179, 9.361], [2.219, 2.569, 7.006], [7.271, 3.165, 5.894], [0.347, 2.147, 9.336], [5.518, 7.555, 9.454], [9.401, 7.14, 5.837], [5.075, 1.674, 8.16], [0.458, 7.404, 22.112], [9.206, 10.146, 25.322], [3.295, 3.562, 19.308], [3.926, 2.376, 22.116], [5.706, 8.682, 23.928], [5.72, 2.927, 21.306], [2.206, 0.905, 23.742], [2.207, 3.431, 23.93], [7.457, 0.94, 25.698], [1.25, 0.885, 18.686], [6.94, 1.578, 17.198], [5.293, 8.858, 20.401], [7.455, 7.564, 24.218], [3.954, 6.19, 25.689], [5.343, 10.0, 13.447], [7.522, 3.169, 18.069], [2.207, 10.148, 25.323], [3.957, 8.998, 25.749], [9.204, 0.9, 23.739], [9.3, 6.674, 21.267], [9.194, 8.137, 19.85], [3.305, 5.378, 17.159], [5.508, 1.075, 20.477], [8.428, 1.986, 19.5], [2.907, 7.098, 15.934], [3.956, 0.94, 25.693], [2.206, 8.681, 23.931], [7.523, 2.564, 22.057], [5.707, 6.157, 23.737], [2.157, 2.859, 21.145], [3.956, 2.315, 24.222], [9.206, 3.426, 23.933], [5.706, 4.899, 25.318], [7.453, 3.75, 25.748], [3.955, 7.566, 24.22], [4.034, 8.618, 18.774], [7.455, 8.998, 25.745], [4.762, 5.081, 18.809], [3.919, 7.548, 22.14], [0.458, 3.747, 25.748], [2.578, 8.866, 14.876], [5.707, 10.149, 25.322], [9.208, 8.677, 23.93], [0.454, 6.188, 25.698], [0.602, 8.2, 19.008], [2.734, 10.048, 18.067], [9.21, 6.15, 23.737], [2.221, 6.692, 21.338], [2.2, 6.154, 23.739], [3.957, 3.749, 25.748], [0.444, 2.36, 22.113], [9.293, 2.881, 21.07], [0.456, 7.56, 24.223], [1.969, 4.774, 21.265], [5.647, 6.883, 21.168], [9.017, 4.765, 20.749], [0.457, 8.997, 25.75], [7.456, 6.191, 25.69], [10.344, 10.009, 18.247], [2.206, 4.898, 25.321], [7.455, 2.313, 24.224], [5.448, 9.974, 18.066], [5.184, 4.918, 21.06], [0.457, 2.312, 24.222], [5.706, 3.432, 23.928], [6.248, 4.693, 17.254], [8.545, 3.94, 14.758], [3.573, 6.615, 19.64], [5.709, 0.906, 23.741], [9.206, 4.897, 25.322], [0.454, 0.938, 25.694], [2.09, 6.065, 14.283], [7.461, 9.941, 19.101], [5.95, 3.342, 19.313], [4.553, 6.822, 14.483], [3.691, 8.482, 12.969], [0.582, 6.335, 19.746], [4.355, 1.171, 15.889], [8.843, 6.327, 16.002], [1.37, 4.555, 18.261], [4.396, 1.57, 18.208], [7.754, 8.982, 16.898], [9.738, 8.648, 15.898], [2.363, 3.466, 14.362], [7.469, 7.287, 21.946], [2.98, 8.11, 9.762], [4.035, 4.701, 13.148], [6.415, 6.675, 16.137], [6.1, 6.616, 19.195], [0.582, 2.666, 19.636], [1.18, 7.479, 17.172], [2.556, 0.984, 20.258], [7.019, 10.15, 12.014], [1.824, 2.013, 17.208], [5.115, 2.855, 11.583], [4.462, 7.78, 17.005], [2.152, 8.616, 20.172], [4.044, 10.322, 21.786], [3.498, 1.522, 10.685], [7.525, 5.942, 13.481], [2.324, 1.026, 15.11], [6.29, 0.02, 15.595]]}, "structure_after_r2SCAN": {"cell_angstrom": [10.5, 10.5, 31.0], "elements": "O Si O O O O O O O O O O O Si Si Si O O Si Si O O O O Si Si O Si Si O Si O Si O O O O Si O Si Si O O O Si O O O O O Si O O O O O O O Si O Si O Si O O Si Si Si Si O O O O Hf O O O Hf O O O Hf O O Hf O O Hf Hf O O Hf O O O O Hf O O O O Hf Hf O Hf O Hf Hf O Hf O O O Hf O O Hf O O Hf O O O Hf Hf O Hf O O O O Hf Hf O O Hf O O O O O Hf O O Pm O O Pm O O O Pm Pm O Pm O O O Pm Pm O O O O Pm O O O O Pm Pm O Pm Pm", "tags": "100110001110111100110010000011100110110001111101011010011110000111001100121121222111221122211111122121222221211212221121221121112212211221112221111111111111111111111111111111", "positions_angstrom": [[1.064, 8.952, 11.595], [8.002, 7.991, 6.136], [7.133, 3.147, 7.507], [7.962, 6.5, 9.512], [3.475, 6.046, 11.195], [8.863, 3.274, 5.599], [6.727, 7.056, 5.75], [1.797, 2.548, 8.586], [0.199, 4.906, 12.636], [0.108, 5.372, 15.371], [6.058, 4.9, 10.269], [3.029, 1.208, 6.672], [2.061, 0.598, 12.273], [7.239, 4.648, 13.416], [0.516, 3.491, 11.92], [7.953, 7.651, 12.646], [7.755, 9.486, 5.474], [6.931, 1.698, 5.25], [1.022, 5.175, 14.03], [6.45, 3.47, 10.952], [6.109, 5.636, 7.882], [7.339, 0.576, 7.611], [10.288, 3.244, 10.439], [2.779, 5.827, 8.488], [5.842, 5.8, 6.295], [6.678, 1.872, 8.378], [9.803, 2.257, 8.055], [6.895, 0.259, 6.052], [4.406, 8.809, 9.544], [7.14, 8.275, 11.413], [8.995, 5.418, 15.689], [10.271, 7.116, 8.267], [10.006, 3.238, 6.736], [9.549, 7.323, 12.319], [7.026, 2.225, 9.918], [5.298, 10.439, 6.054], [7.886, 8.829, 13.762], [9.414, 1.203, 13.454], [10.113, 4.796, 7.182], [2.876, 5.554, 6.888], [8.895, 7.682, 8.926], [7.82, 1.27, 13.605], [9.703, 0.217, 12.114], [10.152, 0.557, 14.717], [0.045, 7.759, 11.142], [0.992, 6.614, 10.496], [8.03, 8.326, 7.721], [-0.139, 2.455, 12.998], [1.516, 6.285, 6.303], [7.602, 3.782, 12.041], [0.72, 10.545, 11.55], [4.183, 9.732, 8.22], [5.789, 4.234, 13.871], [0.881, 2.665, 6.087], [4.234, 6.1, 6.164], [9.568, 8.572, 10.076], [8.95, 4.716, 17.143], [4.677, 9.907, 10.704], [2.565, 6.55, 9.99], [3.01, 3.944, 6.695], [10.464, 6.344, 6.844], [6.355, 4.455, 5.48], [4.367, 0.51, 7.258], [2.067, 3.278, 11.534], [0.72, 0.781, 10.04], [6.37, 6.212, 9.36], [2.219, 2.569, 7.006], [7.271, 3.165, 5.894], [0.326, 2.214, 9.329], [5.465, 7.577, 9.409], [9.401, 7.14, 5.837], [5.075, 1.674, 8.16], [0.111, 8.068, 21.559], [8.863, 10.856, 24.8], [2.906, 4.167, 18.868], [3.632, 2.984, 21.596], [5.363, 9.393, 23.407], [5.397, 3.596, 20.824], [1.863, 1.616, 23.22], [1.864, 4.141, 23.408], [7.114, 1.65, 25.176], [0.877, 1.407, 18.285], [6.66, 2.154, 16.884], [4.997, 9.548, 19.888], [7.112, 8.274, 23.696], [3.612, 6.9, 25.168], [5.133, 10.228, 13.376], [7.158, 3.809, 17.661], [1.864, 10.858, 24.801], [3.614, 9.708, 25.228], [8.861, 1.61, 23.217], [8.893, 7.277, 20.866], [8.793, 8.628, 19.371], [2.866, 5.927, 16.815], [5.307, 1.684, 20.006], [8.046, 2.595, 19.096], [2.465, 7.598, 15.637], [3.614, 1.65, 25.171], [1.864, 9.391, 23.409], [7.175, 3.257, 21.584], [5.364, 6.867, 23.215], [1.846, 3.46, 20.672], [3.613, 3.025, 23.701], [8.863, 4.136, 23.412], [5.364, 5.61, 24.797], [7.11, 4.46, 25.226], [3.612, 8.277, 23.698], [3.596, 9.343, 18.342], [7.112, 9.708, 25.223], [4.362, 5.692, 18.354], [3.573, 8.281, 21.619], [0.115, 4.457, 25.226], [2.344, 9.372, 14.594], [5.364, 10.859, 24.8], [8.865, 9.387, 23.408], [0.111, 6.898, 25.176], [0.161, 8.682, 18.573], [2.36, 10.773, 17.357], [8.867, 6.86, 23.216], [1.882, 7.289, 20.87], [1.858, 6.865, 23.218], [3.614, 4.46, 25.226], [0.119, 3.019, 21.63], [8.954, 3.504, 20.63], [0.113, 8.271, 23.702], [1.754, 5.368, 20.893], [5.272, 7.559, 20.634], [8.663, 5.382, 20.295], [0.114, 9.707, 25.228], [7.113, 6.901, 25.168], [9.971, 10.538, 17.799], [1.863, 5.609, 24.8], [7.112, 3.023, 23.702], [4.998, 10.681, 17.592], [4.895, 5.571, 20.554], [0.114, 3.022, 23.7], [5.363, 4.142, 23.406], [5.891, 5.294, 16.822], [8.333, 4.413, 14.591], [3.333, 7.306, 19.255], [5.366, 1.616, 23.219], [8.864, 5.608, 24.8], [0.111, 1.648, 25.172], [1.824, 6.578, 13.883], [6.941, 10.763, 18.712], [5.519, 3.925, 18.818], [4.301, 7.199, 14.307], [3.506, 8.799, 12.826], [0.384, 6.825, 19.249], [4.033, 1.891, 15.534], [8.423, 6.907, 15.715], [0.956, 4.958, 17.787], [3.974, 2.238, 17.804], [7.218, 9.573, 16.561], [9.232, 9.184, 15.685], [2.088, 3.991, 14.223], [7.087, 7.97, 21.458], [2.954, 8.136, 9.767], [3.874, 5.105, 13.272], [6.085, 7.445, 16.129], [5.778, 7.238, 18.621], [0.247, 3.217, 19.211], [0.693, 8.085, 16.678], [2.369, 1.558, 19.72], [6.803, 10.368, 12.003], [1.371, 2.623, 16.843], [5.107, 2.767, 11.48], [3.986, 8.359, 16.691], [1.768, 9.292, 19.541], [3.893, 11.027, 21.339], [3.356, 1.704, 10.733], [7.268, 6.243, 13.074], [2.011, 1.265, 15.033], [5.897, 0.708, 15.339]]}, "notes_on_the_results": {"known_limit": "Where our DFT code holds a lanthanide's 4f shell in the core, it uses pslibrary's PAW files with an added f projector. That projector was set by agreement with VASP, so a repeat in VASP isn't wholly independent. "}, "run_times": ["melt and quench of 2 cells with the learned potential PET-MAD, 64 runs (174 atoms): 4,081 to 6,000 s each on 4 vCPUs (AMD EPYC).", "r²SCAN relaxation in our DFT code, 128 runs (174 atoms): 169 to 997 s each on 16 vCPUs (AMD EPYC, Intel Xeon).", "HSE06 single point in our DFT code, 4 runs (174 atoms): 548 to 1,548 s each on 16 vCPUs (AMD EPYC, Intel Xeon)."]}